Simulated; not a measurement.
{"formula": "C3H12GaP", "space_group": "P2_1/m", "property": "relaxed structure and formation energy", "method": {"name": "r²SCAN+rVV10", "program": "dft", "known_error": "On molecular and organic crystals with hydrogen in our tests, none with a Hubbard U, it put 14 formation energies 0.1 eV per atom below their measured enthalpies, and made volumes 5% too small, on average. Its competing phases and elements may have used any of our builds. Put on one zero, their energies agreed within 0.13 meV per atom in nine of ten, but about one magnetic run in fifty ended in another state."}, "notes": ["The hull is built from a list of measured and predicted phases of these elements, in the same method. Most of those were relaxed by a learned potential and then loosely by DFT, which in a few left the potential's cell as it was.", "The formation energy leaves out zero-point energy, which matters with so much hydrogen.", "The cohesive energy is relative to free atoms, and not to free molecules.", "An organic compound can lie far above the hull and still keep, since its bonds change only over high barriers.", "The groups are judged by their atoms' distances, and leave out bonds to metals.", "A label such as C1 counts that element's sites, in the structure's order.", "Our list of phases has no other structure of this formula, so none was compared.", "In a crystal of molecules, the gap in r²SCAN+rVV10 was typically 35 to 45% narrower than by G₀W₀ in our tests."], "values": {"formation_energy_eV_per_atom": -0.143, "energy_above_hull_meV_per_atom": 144, "cohesive_energy_eV_per_atom": 3.54, "band_gap_eV": 5.28, "gap_is_direct": false, "least_direct_gap_eV": 5.44, "density_g_per_cm3": 1.49, "volume_Å3_per_atom": 9.76, "magnetic_order": "none", "covalent_groups_of_non_metals_per_formula_unit": {"C3H9P": 1}, "dimensions_of_bonding": 0, "is_polar": false, "nearest_neighbours_Å": {"C–H": 1.09, "Ga–H": 1.57, "C–P": 1.81}, "neighbours": {"Ga": "3 H at 1.57 Å and 1 P at 2.38 Å [GaH₃P tetrahedron, angles 104 to 115°]", "C1 and C2": "3 H at 1.09 Å and 1 P at 1.81 Å", "P": "3 C at 1.81 Å and 1 Ga at 2.38 Å", "H1, H3, H5, H6 and H7": "1 C at 1.09 Å", "H2 and H4": "1 Ga at 1.57 Å"}, "lowest_mixture_of_other_formulas": [{"formula": "CH4", "space_group": "I-43m", "share_of_atoms": 0.882, "formation_energy_eV_per_atom": -0.258, "structure_is_from": "the Materials Project"}, {"formula": "GaP", "space_group": "F-43m", "share_of_atoms": 0.118, "formation_energy_eV_per_atom": -0.515, "structure_is_from": "the Materials Project"}], "energy_above_that_mixture_meV_per_atom": 144}, "measured": ["Measured at 150 K: a = 5.885 Å, b = 9.212 Å, c = 7.078 Å and β = 113.88° (Tang et al., Dalton Transactions, 2003; COD 7013360). The relaxed volume is 5.4% smaller. In the measured cell, the relaxed fractional coordinates put every atom but H within 0.14 Å of its measured place, and every H within 0.29 Å. A measured place of H is often rough, above all where it was found with X-rays, which hardly see H and put it too near the atom that it is bonded to.", "Measured: volume 10.32 Å³/atom (150 K, diffraction)."], "structure": {"cell": {"a": 5.785, "b": 9.009, "c": 7.02, "beta": 114.9}, "sites": [["Ga", "2e", 0.1101, 0.25, 0.1253], ["C", "2e", 0.7932, 0.25, 0.5783], ["C", "4f", 0.2699, 0.0911, 0.7371], ["P", "2e", 0.1123, 0.25, 0.7868], ["H", "2e", 0.7974, 0.25, 0.4242], ["H", "2e", 0.8185, 0.25, 0.0769], ["H", "4f", 0.1853, -0.0109, 0.7625], ["H", "4f", 0.2493, 0.103, 0.2327], ["H", "4f", 0.2529, 0.0941, 0.576], ["H", "4f", 0.3083, 0.6516, 0.4075], ["H", "4f", 0.4712, 0.0932, 0.8458]], "relaxed_in": "r²SCAN+rVV10", "before_relaxation": {"source": "a measured one from the Crystallography Open Database", "space_group": "P2_1/m", "cell": {"a": 5.885, "b": 9.212, "c": 7.078, "beta": 113.88}, "sites": [["Ga", "2e", 0.1177, 0.25, 0.1293], ["C", "2e", 0.8172, 0.25, 0.59], ["C", "4f", 0.2763, 0.096, 0.7431], ["P", "2e", 0.1229, 0.25, 0.794], ["H", "2e", 0.819, 0.25, 0.461], ["H", "2e", 0.845, 0.25, 0.097], ["H", "4f", 0.2, 0.014, 0.756], ["H", "4f", 0.254, 0.11, 0.236], ["H", "4f", 0.264, 0.098, 0.608], ["H", "4f", 0.266, 0.668, 0.403], ["H", "4f", 0.441, 0.097, 0.833]]}}, "notes_on_the_results": {"notes": ["DFT reaches this structure both by itself and after a learned potential has taken the relaxation's first steps. No distortion of lower symmetry was looked for, except any that an order of spins or orbitals brings, so the crystal may be unstable against one.", "Its volume ends 5% smaller than in the measured structure from which it began. The calculation leaves out thermal and zero-point expansion.", "The strongest bonds, judged by their lengths, form separate GaC₃PH₁₂ groups, and the shortest contact between those is H–H at 2.40 Å. Between atoms other than H it is C–C at 3.71 Å.", "The formation energy is relative to α-Ga, graphite, black P (measured enthalpies usually start from red P or else from white P, which lies higher) and H₂ molecules.", "The relaxed crystal is itself among the listed phases, and the Materials Project or the COD lists a sample in its space group.", "No moments survive from a start with parallel spins.", "The band gap is indirect, from a point near k = (0.07, 0, −0.04) to the zone-boundary point k = (0, 0, 0.5). The least direct gap lies at the zone-boundary point k = (0, 0, 0.5). Here k is in the reciprocal axes of the conventional cell."]}, "run_times": {"relaxation_and_ground_state": ["The learned potential PET-MAD, first guess at the structure, which DFT may not use (34 atoms): 13 s on 4 vCPUs (Intel Xeon).", "r²SCAN+rVV10 single point, 2 runs (34 atoms, spin-polarised): 7 s (24 k-points) and 8 s (32 k-points) on 16 vCPUs (AMD EPYC).", "r²SCAN+rVV10 relaxation, 4 runs (34 atoms): from 8 s (20 k-points, 8 steps) to 13 s (24 k-points, 10 steps) on 16 vCPUs (AMD EPYC), summing to 44 s.", "r²SCAN+rVV10 single point with band energies, 3 runs (34 atoms, 32 k-points): from 5 s (bands at 21 k-points) to 10 s (bands at 86 k-points) on 16 vCPUs, summing to 21 s.", "Together these used 22 vCPU-minutes."]}}